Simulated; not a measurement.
{"formula": "BaReO4Cl", "space_group": "Pmn2_1", "property": "electric field gradients and quadrupole couplings", "method": {"name": "r²SCAN", "program": "dft", "known_error": "In our tests on 74 crystals, 83 quadrupole couplings of various elements lay typically 10% from the measured ones, and within 25% four times in five, though small ones can be far off."}, "notes": ["The gradients are for atoms at rest. Vzz is the tensor's principal value of largest size. A coupling is the size of eQVzz/h, for the isotope's tabulated quadrupole moment Q (Stone, IAEA, INDC(NDS)-0833, 2021). A site's number counts its element's sites in the structure's order. The gradients are calculated with harder PAW data than usual, which can change the gradients at elements other than Re by about a tenth.", "Spin–orbit coupling is left out, which can move the gradients at and beside Re. In our tests it moved some heavy elements' by next to nothing, and Bi's in Bi₂Se₃ by over half.", "The remaining notes are on the crystal's structure and ground state.", "The gap in r²SCAN is typically 20 to 30% too narrow, by our tests."], "structure": {"cell": {"a": 5.784, "b": 9.805, "c": 4.601}, "sites": [["Ba", "2a", 0, 0.1841, 0], ["Re", "2a", 0, 0.6319, 0.092], ["O", "2a", 0, 0.4648, 0.9734], ["O", "2a", 0, 0.6318, 0.465], ["O", "4b", 0.2487, 0.7178, 0.9855], ["Cl", "2a", 0, 0.961, 0.4939]], "relaxed_in": "r²SCAN", "starting_structure": "a calculated one, made by putting other elements into a structure from the Materials Project or the Crystallography Open Database and relaxing it with the learned potential PET-OMat"}, "values": {"sites": {"Ba": {"Vzz_1e21_V_per_m2": 4.91, "asymmetry": 0.65, "isotope": "137Ba", "quadrupole_coupling_size_MHz": 28.0, "highest_NQR_line_MHz": 15.0}, "Re": {"Vzz_1e21_V_per_m2": 15.7, "asymmetry": 0.27, "Vzz_axis": "towards a neighbouring O", "isotope": "187Re", "quadrupole_coupling_size_MHz": 736, "highest_NQR_line_MHz": 218}, "O1": {"Vzz_1e21_V_per_m2": 2.98, "asymmetry": 0.27, "isotope": "17O", "quadrupole_coupling_size_MHz": 1.84, "highest_NQR_line_MHz": 0.545}, "O2": {"Vzz_1e21_V_per_m2": 2.85, "asymmetry": 0.44, "isotope": "17O", "quadrupole_coupling_size_MHz": 1.76, "highest_NQR_line_MHz": 0.511}, "O3": {"Vzz_1e21_V_per_m2": 3.22, "asymmetry": 0.16, "isotope": "17O", "quadrupole_coupling_size_MHz": 1.99, "highest_NQR_line_MHz": 0.594}, "Cl": {"Vzz_1e21_V_per_m2": -0.66, "asymmetry": 0.46, "isotope": "35Cl", "quadrupole_coupling_size_MHz": 1.31, "highest_NQR_line_MHz": 0.68}}}, "ground_state": {"method": "r²SCAN", "program": "dft", "energy_above_hull_meV_per_atom": 0, "magnetic_order": "none"}, "notes_on_the_results": {"notes": ["By Löwdin's projections, Re's d orbitals hold 4.58 electrons, and dxy + dx²−y² − (dxz + dyz)/2 − dz² is +0.03, with z along the axis of Vzz. These counts move charge from anions to cations, so they compare only between sites with like neighbours, and to about 0.03 electron. A positive imbalance makes Vzz more positive, but uneven p orbitals, which aren't counted, often outweigh it."]}, "run_times": {"this_property": ["r²SCAN single point with electric field gradients (14 atoms, 144 k-points, 800 eV cutoff): 1.7 min on 4 vCPUs (Intel Xeon).", "r²SCAN single point (14 atoms, 144 k-points): 34 s on 4 vCPUs (Intel Xeon).", "Together these used 9.0 vCPU-minutes."]}}